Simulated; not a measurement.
{"formula": "In2O3", "space_group": "Pbcn", "property": "barrier to an ion's migration", "of": {"ion": "O", "charge": -2, "mechanism": "vacancy", "path": "the easiest"}, "method": {"name": "HSE06 in a supercell, on paths from nudged elastic bands in the learned potential PET-MAD", "program": "The DFT code, with UPET 0.3.1 and ASE 3.30 for the paths", "known_error": "In our tests on 21 barriers of charged defects in insulators, nearly all of them vacancies, HSE06 missed the measured one by 0.16 eV on average and was too low in 17, where r²SCAN missed by 0.13 eV."}, "notes": ["The barrier is the least energy, above the lowest form of one isolated vacancy, at which the hops that were found join into an endless path. The energy to make the vacancy, its binding to other defects, and zero-point motion are left out.", "The supercell has 80 atoms and repeats every 11.0 Å, with the crystal's lattice held. The vacancy is made by removing O²⁻, against a uniform background charge, so no polaron goes with it. The lattice is r²SCAN's, and HSE06's own could give another barrier. The potential has no notion of charge, so its own energies may be those of another charge.", "The potential's own figures and the size corrections come from structures that the learned potential PET-MAD relaxed and DFT didn't. The potential was trained on r²SCAN, and has no notion of charge.", "Each energy has its own size correction, for the strain between the defect and its periodic copies, which the potential finds in a cell of 320 atoms. By a sum over point charges, the charge's interaction with its copies makes the barrier too high by about 0.5 eV divided by the static permittivity, which wasn't calculated.", "HSE06 samples the supercell's whole zone with one special k-point.", "An element's sites are numbered in the order in which the structure lists them.", "The search follows a limited number of forms and hops, and can miss a lower path.", "Fixed settings of the search for hops, unless a run says otherwise: BFGS relaxes the defect's forms to 0.015 eV/Å or for 150 steps, whichever comes first. Each hop is first relaxed halfway along, in up to 5 of the roomiest ways past the atoms in between. Only hops that may bear on a barrier, and a few more, get a band, by one of those ways. Another way gets one only if its middle lies below that band's top, so a lower way can be missed. A band starts with 5 to 9 images between its ends, and has springs of 1 eV/Å² and the improved tangent. FIRE moves it to 0.3 eV/Å or for 25 steps, and then, with its top image climbing and looser limits for the others, to 0.04 eV/Å or for 80 steps. A band that passes a resting place is split there. A top image that hasn't settled is then moved on its own, by BFGS. A hop is given up if its ends relax to other places, if over 0.12 eV/Å is left on its top image, or if an atom jumps over 2.2 Å between images. In a larger cell BFGS relaxes each form and saddle to 0.01 eV/Å or for 110 steps, with a saddle kept from moving along its unstable mode, or along its band if none is found. It counts as lost there if its fastest atom's distance to one of its 4 nearest neighbours changes by over 0.3 Å. Any band still running 120 minutes into the search is stopped, and so is any relaxation at 180 minutes.", "Fixed settings of the denser bands in PET-MAD: up to 12 hops that still have no saddle, and may decide the easiest path or the barrier that was asked for, get such bands from two starts, and keep the lower. Those have 7 to 35 images between their ends, whatever number the run has set, and springs of 5 eV/Å². FIRE moves them whole for up to 250 steps, and only then do their top images climb, by BFGS. They are given up 220 minutes into the search, and in this potential the search's other two limits on time are 180 minutes longer than usual.", "Fixed settings of DFT's correction of a hop: it takes up to 10 quasi-Newton steps, which start from the potential's force constants and move no atom over 0.2 Å. They end once the next is predicted to change the energy by under 0.02 eV, or 0.06 after the last that is allowed, and that change is added. A saddle whose first forces reach 0.15 eV/Å (rms) is also tested by a step off it, if any step is left. HSE06 takes its own such steps after the semilocal functional's, from that one's geometry and force constants wherever it has settled the cell.", "The remaining notes are on the crystal's structure and ground state.", "The gap of an oxide of Zn, Cd, In or tetravalent Sn in r²SCAN is often half the real one."], "caution": "The crystal's structure or ground state is in some doubt; see the notes after the results.", "values": {"barrier_eV": 0.85, "path_crosses_the_crystal": "in the ac plane", "hops_calculated_in_DFT": [{"between": "O1 and O2", "length_Å": 2.93, "saddle_above_the_lowest_form_eV": 0.72}, {"between": "O1 and O2", "length_Å": 3.01, "saddle_above_the_lowest_form_eV": 0.85}, {"between": "O1 and O2", "length_Å": 2.8, "saddle_above_the_lowest_form_eV": 0.89}, {"between": "O2 and O2", "length_Å": 3.06, "direction": "along ⟨012⟩", "saddle_above_the_lowest_form_eV": 0.95}], "energy_above_the_lowest_form_eV": {"O1": 0.0, "O2": 0.5}, "neighbours_of_the_moving_ion": {"at_the_limiting_saddle": "3 In at 2.10 to 2.29 Å and 5 O at 2.72 to 3.09 Å", "nearest_other_atom_there": "In at 2.74 Å", "nearest_In_there_had_they_not_moved": "2.00 to 2.40 Å", "nearest_In_when_it_is_on_its_lattice_site": "4 at 2.15 to 2.30 Å"}, "size_correction_in_the_barrier_eV": 0.07, "by_the_learned_potential_alone": {"barrier_eV": 0.9, "energies_along_the_limiting_hop_without_size_correction_eV": [0.0, 0.25, 0.64, 0.82, 0.63, 0.61, 0.46], "limiting_hop_bows_by_Å": 0.4}}, "structure": {"cell": {"a": 7.974, "b": 5.516, "c": 5.611}, "sites": [["In", "8d", 0.1146, 0.2475, 0.0288], ["O", "4c", 0, 0.9573, 0.25], ["O", "8d", 0.1508, 0.3903, 0.3955]], "relaxed_in": "r²SCAN", "starting_structure": "a calculated one from the Materials Project"}, "ground_state": {"method": "r²SCAN", "program": "dft", "energy_above_hull_meV_per_atom": 39, "magnetic_order": "none"}, "notes_on_the_results": {"notes": ["As the potential relaxes it, without DFT, the vacancy is lowest at O1. It is 0.48 eV higher at O2.", "For comparison, r²SCAN by the DFT code puts the limiting saddle 0.83 eV above the same form of the vacancy, with the same correction for the cell's size, where HSE06 has 0.85. r²SCAN's forces were already small for the vacancy and the saddle, which it left as the potential had relaxed them.", "On the vacancy as the potential had relaxed it, HSE06 found forces of 0.09 eV/Å (rms), and took 1 step, which moved atoms by up to 0.06 Å. On the saddle as the potential had relaxed it, HSE06 found forces of 0.11 eV/Å (rms), and took 1 step, which moved atoms by up to 0.05 Å.", "Of 11 candidate hops, the potential has a finished band for 9. With no correction for the cell's size, it has the limiting hop's top at 0.82 eV. The lowest hops that this calculation left to the potential are one from O2 to O2, of 2.91 Å along ⟨101⟩, with its top at 1.28 eV; one from O1 to O1, of 2.84 Å in the bc plane, at 1.74 eV; one from O2 to O2, of 3.18 Å in the ab plane, at 1.88 eV. Those with no finished band include one from O1 to O2, of 3.52 Å along ⟨212⟩, whose roughly relaxed middle lies at 2.63 eV.", "HSE06's barrier was sought only for the easiest path. In the semilocal functional, the easiest path takes 0.83 eV, and joining hops into one network in all three directions takes 0.93 eV, by a calculation that rests partly on structures which only the potential relaxed.", "In the supercell the potential has 0.82 eV for the saddle that limits its own easiest path, and on the same structures, with no atom moved, a second potential, PET-OMat, has 0.69 eV.", "The remaining notes are on the crystal's structure and ground state.", "The crystal lies 39 meV per atom above another structure of this formula, a measured one (COD 2310009) in space group Ia-3."]}, "run_times": {"this_property": ["HSE06 single point, 18 runs: from 14 s (20 atoms, 24 k-points) to 55 s (79 atoms, 1 k-point, charged cell) on 16 vCPUs, summing to 13 min.", "r²SCAN single point, 10 runs: from 9 s (20 atoms, 24 k-points) to 23 s (79 atoms, 1 k-point, charged cell) on 4 vCPUs (AMD EPYC), summing to 3.2 min.", "The learned potential PET-MAD, relaxations and nudged elastic bands for a vacancy's hops, then single points of the smaller cell in PET-OMat (79 atoms, at least 9 paths, minima and saddles relaxed again with 319 atoms): 4.6 min on 16 vCPUs (Intel Xeon).", "The learned potential PET-MAD, finite-difference Hessian to precondition DFT's steps, 6 runs (79 atoms): 98 s to 1.7 min each on 4 vCPUs (AMD EPYC), summing to 10 min.", "Together these used 5.7 vCPU-hours."]}}